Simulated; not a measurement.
{"formula": "YCo2Cu", "space_group": "R3m", "property": "magnetic ground state among collinear orders", "method": {"name": "r²SCAN", "program": "dft", "known_error": "On metals of V to Ni other than oxides and halides in our tests, it told rightly whether a magnet has a net moment or is an antiferromagnet in 82 of 96, made strong magnets' net moments 14% too large on average, and gave moments to 13 of 22 that have no magnetic order. Its competing phases and elements may have used any of our builds. Put on one zero, their energies agreed within 0.13 meV per atom in nine of ten, but about one magnetic run in fifty ended in another state."}, "notes": ["The moments are spins alone, and a site's is that within a sphere whose radius is about 0.4 of its atom's shortest bond.", "A label such as Co1 counts that element's sites, in the structure's order.", "Moments that are too large can reverse the polarisation's sign, as they do in iron.", "r²SCAN puts the magnetic metals Cr, Fe and Co too low in energy beside many of their compounds, so one that has been made can seem unstable, most of all where that element is among its competing phases.", "In our tests r²SCAN made most magnetic metals' net moments too large, a few by over half. A weak moment can be several times too large, and even a large one may not be real."], "caution": "Some of these results are doubtful; see the notes after them.", "structure": {"cell": {"a": 3.98, "c": 14.388}, "sites": [["Y", "3a", 0, 0, 0], ["Co", "3a", 0, 0, 0.1969], ["Co", "3a", 0, 0, 0.5192], ["Cu", "3a", 0, 0, 0.7988]], "relaxed_in": "r²SCAN", "starting_structure": "a calculated one from the Alexandria database"}, "values": {"magnetic_order": "ferromagnetic", "kind_of_order_is_decided_in_this_method": true, "net_moment_μB_per_formula_unit": 2.63, "magnetisation_T": 0.47, "site_moments_μB": {"Y": -0.15, "Co1": 1.61, "Co2": 1.75}, "spin_polarisation_at_fermi_level_percent": -5, "list_of_orders": [{"order": "parallel spins", "energy_meV_per_magnetic_atom": 0}, {"order": "spins opposed in none of the Co1–Co2 pairs at 2.30 Å, none at 4.60 Å and all at 4.63 Å", "energy_meV_per_magnetic_atom": 9.7}, {"order": "spins opposed in 1/3 of the Co1–Co2 pairs at 2.30 Å, all at 4.60 Å and all at 4.63 Å", "energy_meV_per_magnetic_atom": 175}, {"order": "spins opposed in 1/3 of the Co1–Co2 pairs at 2.30 Å, all at 4.60 Å and none at 4.63 Å", "energy_meV_per_magnetic_atom": 176}, {"order": "spins opposed in all of the Co1–Co2 pairs at 2.30 Å, all at 4.60 Å and all at 4.63 Å (0.4 to 0.9 μB on Co)", "energy_meV_per_magnetic_atom": 403}]}, "ground_state": {"method": "r²SCAN", "program": "dft", "energy_above_hull_meV_per_atom": 82}, "notes_on_the_results": {"notes": ["By their coarse meshes of k-points, the list's energies can be several meV off.", "The polarisation is averaged over about 0.1 eV, and is negative since it favours the minority spin.", "This is the lowest state found from 11 collinear starts. The list's distances and energies, per Co, are from rougher runs with fewer k-points, on the structure relaxed from parallel spins. With the two compared states relaxed and with the full k-points, the best other state lies 4.7 meV per Co higher. The list leaves out further states, from +185 up."]}}